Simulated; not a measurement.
{"formula": "Ba2YV3O11", "space_group": "P2_1/c", "property": "electric field gradients and quadrupole couplings", "method": {"name": "r²SCAN", "program": "dft", "known_error": "In our tests on 74 crystals, 83 quadrupole couplings of various elements lay typically 10% from the measured ones, and within 25% four times in five, though small ones can be far off."}, "notes": ["The gradients are for atoms at rest. Vzz is the tensor's principal value of largest size. A coupling is the size of eQVzz/h, for the isotope's tabulated quadrupole moment Q (Stone, IAEA, INDC(NDS)-0833, 2021). A site's number counts its element's sites in the structure's order.", "The remaining notes are on the crystal's structure and ground state.", "In our tests on thirteen oxides of pentavalent V, the gap in r²SCAN was from 13% narrower than the measured one to 30% wider, and more often wider."], "caution": "Some of these results are doubtful; see the notes after them.", "structure": {"cell": {"a": 12.334, "b": 7.672, "c": 11.171, "beta": 104.03}, "sites": [["Ba", "4e", 0.0535, 0.2445, 0.3916], ["Ba", "4e", 0.2735, 0.7252, 0.9462], ["Y", "4e", 0.4888, 0.0099, 0.2177], ["V", "4e", 0.181, 0.0166, 0.1752], ["V", "4e", 0.1911, 0.022, 0.6776], ["V", "4e", 0.4074, 0.2449, 0.9802], ["O", "4e", 0.1068, 0.5607, 0.7708], ["O", "4e", 0.1191, 0.5618, 0.0436], ["O", "4e", 0.1218, 0.5588, 0.5352], ["O", "4e", 0.1325, 0.5541, 0.286], ["O", "4e", 0.1645, 0.2518, 0.6684], ["O", "4e", 0.2877, 0.1455, 0.449], ["O", "4e", 0.3141, 0.5589, 0.723], ["O", "4e", 0.3271, 0.5434, 0.2079], ["O", "4e", 0.3865, 0.0297, 1.0029], ["O", "4e", 0.4801, 0.2317, 0.3634], ["O", "4e", 0.4927, 0.2006, 0.6233]], "relaxed_in": "r²SCAN", "starting_structure": "a calculated one from the Materials Project"}, "values": {"sites": {"Ba1": {"Vzz_1e21_V_per_m2": -6.46, "asymmetry": 0.78, "isotope": "137Ba", "quadrupole_coupling_size_MHz": 36.9, "highest_NQR_line_MHz": 20.2}, "Ba2": {"Vzz_1e21_V_per_m2": -8.72, "asymmetry": 0.68, "isotope": "137Ba", "quadrupole_coupling_size_MHz": 49.7, "highest_NQR_line_MHz": 26.7}, "Y": {"Vzz_1e21_V_per_m2": -7.85, "asymmetry": 0.51}, "V1": {"Vzz_1e21_V_per_m2": 2.36, "asymmetry": 0.83, "Vzz_axis": "at 61° to its shortest bond (to O)", "isotope": "51V", "quadrupole_coupling_size_MHz": 2.97, "highest_NQR_line_MHz": 0.591}, "V2": {"Vzz_1e21_V_per_m2": 2.78, "asymmetry": 0.86, "Vzz_axis": "at 63° to its shortest bond (to O)", "isotope": "51V", "quadrupole_coupling_size_MHz": 3.5, "highest_NQR_line_MHz": 0.691}, "V3": {"Vzz_1e21_V_per_m2": 4.06, "asymmetry": 0.73, "Vzz_axis": "at 90° to its shortest bond (to O)", "isotope": "51V", "quadrupole_coupling_size_MHz": 5.1, "highest_NQR_line_MHz": 1.03}, "O1": {"Vzz_1e21_V_per_m2": -2.02, "asymmetry": 0.71, "isotope": "17O", "quadrupole_coupling_size_MHz": 1.25, "highest_NQR_line_MHz": 0.347}, "O2": {"Vzz_1e21_V_per_m2": -2.05, "asymmetry": 0.89, "isotope": "17O", "quadrupole_coupling_size_MHz": 1.27, "highest_NQR_line_MHz": 0.342}, "O3": {"Vzz_1e21_V_per_m2": 1.59, "asymmetry": 0.82, "isotope": "17O", "quadrupole_coupling_size_MHz": 0.987, "highest_NQR_line_MHz": 0.269}, "O4": {"Vzz_1e21_V_per_m2": 1.7, "asymmetry": 0.94, "isotope": "17O", "quadrupole_coupling_size_MHz": 1.05, "highest_NQR_line_MHz": 0.281}, "O5": {"Vzz_1e21_V_per_m2": 3.82, "asymmetry": 0.11, "isotope": "17O", "quadrupole_coupling_size_MHz": 2.36, "highest_NQR_line_MHz": 0.708}, "O6": {"Vzz_1e21_V_per_m2": -0.78, "asymmetry": 0.87, "isotope": "17O", "quadrupole_coupling_size_MHz": 0.481, "highest_NQR_line_MHz": 0.13}, "O7": {"Vzz_1e21_V_per_m2": -2.13, "asymmetry": 0.73, "isotope": "17O", "quadrupole_coupling_size_MHz": 1.32, "highest_NQR_line_MHz": 0.365}, "O8": {"Vzz_1e21_V_per_m2": -1.79, "asymmetry": 0.94, "isotope": "17O", "quadrupole_coupling_size_MHz": 1.11, "highest_NQR_line_MHz": 0.296}, "O9": {"Vzz_1e21_V_per_m2": -2.94, "asymmetry": 0.23, "isotope": "17O", "quadrupole_coupling_size_MHz": 1.82, "highest_NQR_line_MHz": 0.54}, "O10": {"Vzz_1e21_V_per_m2": -2.07, "asymmetry": 0.84, "isotope": "17O", "quadrupole_coupling_size_MHz": 1.28, "highest_NQR_line_MHz": 0.348}, "O11": {"Vzz_1e21_V_per_m2": -1.85, "asymmetry": 0.57, "isotope": "17O", "quadrupole_coupling_size_MHz": 1.15, "highest_NQR_line_MHz": 0.325}}}, "ground_state": {"method": "r²SCAN", "program": "dft", "energy_above_hull_meV_per_atom": 8, "magnetic_order": "none"}, "notes_on_the_results": {"notes": ["By Löwdin's projections, V1's d orbitals hold 3.31 electrons, and dxy + dx²−y² − (dxz + dyz)/2 − dz² is +0.10, with z along the axis of Vzz; V2's d orbitals hold 3.30 electrons, and dxy + dx²−y² − (dxz + dyz)/2 − dz² is +0.10, with z along the axis of Vzz; V3's d orbitals hold 3.29 electrons, and dxy + dx²−y² − (dxz + dyz)/2 − dz² is +0.08, with z along the axis of Vzz. These counts move charge from anions to cations, so they compare only between sites with like neighbours, and to about 0.03 electron. A positive imbalance makes Vzz more positive, but uneven p orbitals, which aren't counted, often outweigh it.", "Where the asymmetry is near 1, Vzz's sign and axis say little."]}, "run_times": {"this_property": ["r²SCAN single point with electric field gradients (68 atoms, 36 k-points): 68 s on 16 vCPUs (Intel Xeon).", "r²SCAN single point (68 atoms, 36 k-points): 39 s on 16 vCPUs (AMD EPYC).", "Together these used 29 vCPU-minutes."]}}